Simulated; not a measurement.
{"material": "amorphous Sc₀.₇Al₀.₃O₁.₅ on GaN", "family": "amorphous insulators on GaN and silicon carbide", "design": {"channel": "GaN", "host": "Sc", "guest": "Al", "share": 0.3, "nitrogen": 0}, "what": "one periodic stack of amorphous Sc₀.₇Al₀.₃O₁.₅ and GaN(0001), with two interfaces", "formula": "Al14Ga120Sc32H18N120O78", "method": "Quenched from the melt with the learned potential PET-MAD, and partly relaxed in r²SCAN with the channel's inner planes held. The barriers use this stack's line-up, HSE06 edges for the channel, and dielectric-dependent PBE0 edges for the vibrating glass. The channel is two mirrored halves, whose backs are capped with hydrogen and face each other across a gap.", "check_against_measurements": {"summary": "Barriers for holes were compared with 18 photoemission values from three groups, mostly of simple oxides on GaN. A change of insulator within one group's values was 0.63 eV off, against 1.03 eV for predicting no change, but among the metal oxides alone it was hardly better than predicting no change. Barriers for electrons failed the same check (1.6 eV off, no better than no change), and oxynitrides, the interface's own dipole and the other properties are unchecked.", "properties": {"barrier for holes": {"bar": "missed, with an error in a change of 0.63 eV, where 0.5 was allowed and predicting no change gives 1.03", "least_change_taken_as_resolved": "0.65 eV"}}, "failed": {"barrier for electrons": "an error in a change of 1.63 eV, against a bar of 0.50 and 1.60 for predicting no change"}}, "known_limit": "Against 12 measured cases on GaN and SiC, ten of this method's conduction edges were within about 0.8 eV, as often high as low. MgO's was about 3 eV too low, and that of an oxide of Al and Ti 1.5 eV too high. So a change in the barrier for electrons between insulators was no better than predicting none.", "caveats": ["By our own rule, a cell is partly crystallised if its cations' strongest Bragg peak is over half a perfect crystal's. Glassy ones have 0.15 to 0.4 of it, and some lie between.", "The hybrid's gaps of these glasses can miss those of real films by about 2 eV either way. Silica's is 9.9 eV against a measured 8.9 (Afanas'ev and Stesmans, 2000), and MgO's barriers on GaN are 2.3 eV for holes and 0.1 for electrons, against a measured 1.2 and 2.8 (Supardan and colleagues, 2019)."], "quench_ps": 13.8, "partly_crystallised": false, "strongest_bragg_peak_of_the_cations": 0.347, "barriers_ev": {"electrons": 2.007, "holes": 1.136}, "r2scan_gap_at_one_k_point_ev": 2.403, "largest_force_left_ev_angstrom": 0.047, "structure_from_learned_potential": {"lattice_angstrom": [[9.567, 5.524, 0.0], [-9.567, 5.524, 0.0], [0.0, 0.0, 46.322]], "sites_fractional": [["Ga", 0.0018, 0.4958, 0.6057], ["Ga", 0.1672, 0.8304, 0.6059], ["Ga", 0.9972, 0.9973, 0.6072], ["Ga", 0.171, 0.3307, 0.6054], ["Ga", 0.3328, 0.6621, 0.6064], ["Ga", 0.3327, 0.165, 0.6063], ["Ga", 0.5024, 0.4989, 0.605], ["Ga", 0.665, 0.8326, 0.6072], ["Ga", 0.5022, 0.9971, 0.6058], ["Ga", 0.6668, 0.3318, 0.6055], ["Ga", 0.8316, 0.6624, 0.6052], ["Ga", 0.8349, 0.1613, 0.6065], ["N", 0.1662, 0.6639, 0.592], ["N", 0.3344, 0.9986, 0.5928], ["N", 0.165, 0.161, 0.5922], ["N", 0.3354, 0.4985, 0.5915], ["N", 0.4986, 0.8293, 0.5921], ["N", 0.4996, 0.3291, 0.5915], ["N", 0.6675, 0.6676, 0.5921], ["N", 0.8327, 0.9965, 0.5919], ["N", 0.6695, 0.1653, 0.5925], ["N", 0.835, 0.4971, 0.5918], ["N", 0.9999, 0.8317, 0.5928], ["N", 0.0015, 0.3289, 0.5925], ["Ga", 0.1668, 0.6664, 0.5498], ["Ga", 0.3336, 0.0001, 0.5501], ["Ga", 0.1663, 0.1656, 0.5499], ["Ga", 0.3337, 0.5002, 0.5496], ["Ga", 0.5, 0.8325, 0.55], ["Ga", 0.4998, 0.3325, 0.5496], ["Ga", 0.6667, 0.6673, 0.5498], ["Ga", 0.8333, 0.9994, 0.55], ["Ga", 0.6673, 0.1665, 0.55], ["Ga", 0.8337, 0.4996, 0.5496], ["Ga", 0.0001, 0.8336, 0.5502], ["Ga", 0.0, 0.3325, 0.55], ["N", 0.0, 0.5, 0.5358], ["N", 0.1667, 0.8333, 0.5358], ["N", 0.0, 0.0, 0.5358], ["N", 0.1667, 0.3333, 0.5358], ["N", 0.3333, 0.6667, 0.5358], ["N", 0.3333, 0.1667, 0.5358], ["N", 0.5, 0.5, 0.5358], ["N", 0.6667, 0.8333, 0.5358], ["N", 0.5, 0.0, 0.5358], ["N", 0.6667, 0.3333, 0.5358], ["N", 0.8333, 0.6667, 0.5358], ["N", 0.8333, 0.1667, 0.5358], ["Ga", 0.0, 0.5, 0.4936], ["Ga", 0.1667, 0.8333, 0.4936], ["Ga", 0.0, 0.0, 0.4936], ["Ga", 0.1667, 0.3333, 0.4936], ["Ga", 0.3333, 0.6667, 0.4936], ["Ga", 0.3333, 0.1667, 0.4936], ["Ga", 0.5, 0.5, 0.4936], ["Ga", 0.6667, 0.8333, 0.4936], ["Ga", 0.5, 0.0, 0.4936], ["Ga", 0.6667, 0.3333, 0.4936], ["Ga", 0.8333, 0.6667, 0.4936], ["Ga", 0.8333, 0.1667, 0.4936], ["N", 0.1667, 0.6667, 0.4797], ["N", 0.3333, 1.0, 0.4797], ["N", 0.1667, 0.1667, 0.4797], ["N", 0.3333, 0.5, 0.4797], ["N", 0.5, 0.8333, 0.4797], ["N", 0.5, 0.3333, 0.4797], ["N", 0.6667, 0.6667, 0.4797], ["N", 0.8333, 1.0, 0.4797], ["N", 0.6667, 0.1667, 0.4797], ["N", 0.8333, 0.5, 0.4797], ["N", 0.0, 0.8333, 0.4797], ["N", 1.0, 0.3333, 0.4797], ["Ga", 0.1667, 0.6667, 0.4375], ["Ga", 0.3333, 1.0, 0.4375], ["Ga", 0.1667, 0.1667, 0.4375], ["Ga", 0.3333, 0.5, 0.4375], ["Ga", 0.5, 0.8333, 0.4375], ["Ga", 0.5, 0.3333, 0.4375], ["Ga", 0.6667, 0.6667, 0.4375], ["Ga", 0.8333, 1.0, 0.4375], ["Ga", 0.6667, 0.1667, 0.4375], ["Ga", 0.8333, 0.5, 0.4375], ["Ga", 0.0, 0.8333, 0.4375], ["Ga", 1.0, 0.3333, 0.4375], ["N", 0.0, 0.5, 0.4237], ["N", 0.1667, 0.8333, 0.4237], ["N", 0.0, 0.0, 0.4237], ["N", 0.1667, 0.3333, 0.4237], ["N", 0.3333, 0.6667, 0.4237], ["N", 0.3333, 0.1667, 0.4237], ["N", 0.5, 0.5, 0.4237], ["N", 0.6667, 0.8333, 0.4237], ["N", 0.5, 0.0, 0.4237], ["N", 0.6667, 0.3333, 0.4237], ["N", 0.8333, 0.6667, 0.4237], ["N", 0.8333, 0.1667, 0.4237], ["Ga", 0.0, 0.5, 0.3814], ["Ga", 0.1667, 0.8333, 0.3814], ["Ga", 0.0, 0.0, 0.3814], ["Ga", 0.1667, 0.3333, 0.3814], ["Ga", 0.3333, 0.6667, 0.3814], ["Ga", 0.3333, 0.1667, 0.3814], ["Ga", 0.5, 0.5, 0.3814], ["Ga", 0.6667, 0.8333, 0.3814], ["Ga", 0.5, 0.0, 0.3814], ["Ga", 0.6667, 0.3333, 0.3814], ["Ga", 0.8333, 0.6667, 0.3814], ["Ga", 0.8333, 0.1667, 0.3814], ["N", 0.1667, 0.6667, 0.3676], ["N", 0.3333, 1.0, 0.3676], ["N", 0.1667, 0.1667, 0.3676], ["N", 0.3333, 0.5, 0.3676], ["N", 0.5, 0.8333, 0.3676], ["N", 0.5, 0.3333, 0.3676], ["N", 0.6667, 0.6667, 0.3676], ["N", 0.8333, 1.0, 0.3676], ["N", 0.6667, 0.1667, 0.3676], ["N", 0.8333, 0.5, 0.3676], ["N", 0.0, 0.8333, 0.3676], ["N", 1.0, 0.3333, 0.3676], ["H", 0.3333, 1.0, 0.3456], ["H", 0.1667, 0.1667, 0.3456], ["H", 0.3333, 0.5, 0.3456], ["H", 0.5, 0.8333, 0.3456], ["H", 0.6667, 0.6667, 0.3456], ["H", 0.6667, 0.1667, 0.3456], ["H", 0.8333, 0.5, 0.3456], ["H", 0.0, 0.8333, 0.3456], ["H", 1.0, 0.3333, 0.3456], ["Ga", 0.9941, 0.497, 0.9988], ["Ga", 0.1692, 0.8307, 0.9987], ["Ga", 0.0026, 0.0031, 0.9999], ["Ga", 0.1671, 0.3372, 0.0017], ["Ga", 0.3322, 0.6657, 0.0073], ["Ga", 0.3306, 0.1701, 0.9993], ["Ga", 0.502, 0.5028, 0.998], ["Ga", 0.6685, 0.8349, 0.9967], ["Ga", 0.4993, 0.0028, 0.9987], ["Ga", 0.6638, 0.3344, 0.9989], ["Ga", 0.834, 0.6686, 0.9983], ["Ga", 0.8271, 0.166, 0.9997], ["N", 0.1631, 0.6627, 0.0142], ["N", 0.3318, 0.0011, 0.0125], ["N", 0.1661, 0.1687, 0.0144], ["N", 0.3357, 0.5016, 0.0149], ["N", 0.501, 0.8353, 0.0124], ["N", 0.4979, 0.3348, 0.0134], ["N", 0.6675, 0.6699, 0.0124], ["N", 0.8325, 0.0003, 0.0131], ["N", 0.6622, 0.1661, 0.0138], ["N", 0.8299, 0.5012, 0.0134], ["N", 0.0044, 0.8353, 0.0127], ["N", 0.9965, 0.3332, 0.0137], ["Ga", 0.1641, 0.6659, 0.0568], ["Ga", 0.3331, 0.0004, 0.0553], ["Ga", 0.1667, 0.1662, 0.0562], ["Ga", 0.3342, 0.4986, 0.0571], ["Ga", 0.5028, 0.8358, 0.0561], ["Ga", 0.5001, 0.3336, 0.0554], ["Ga", 0.667, 0.6672, 0.055], ["Ga", 0.8334, 0.0001, 0.0554], ["Ga", 0.6664, 0.1672, 0.0558], ["Ga", 0.8324, 0.5002, 0.0555], ["Ga", 0.0004, 0.8335, 0.0554], ["Ga", 0.999, 0.3333, 0.0558], ["N", 0.0, 0.5, 0.0699], ["N", 0.1667, 0.8333, 0.0699], ["N", 0.0, 0.0, 0.0699], ["N", 0.1667, 0.3333, 0.0699], ["N", 0.3333, 0.6667, 0.0699], ["N", 0.3333, 0.1667, 0.0699], ["N", 0.5, 0.5, 0.0699], ["N", 0.6667, 0.8333, 0.0699], ["N", 0.5, 0.0, 0.0699], ["N", 0.6667, 0.3333, 0.0699], ["N", 0.8333, 0.6667, 0.0699], ["N", 0.8333, 0.1667, 0.0699], ["Ga", 0.0, 0.5, 0.1121], ["Ga", 0.1667, 0.8333, 0.1121], ["Ga", 0.0, 0.0, 0.1121], ["Ga", 0.1667, 0.3333, 0.1121], ["Ga", 0.3333, 0.6667, 0.1121], ["Ga", 0.3333, 0.1667, 0.1121], ["Ga", 0.5, 0.5, 0.1121], ["Ga", 0.6667, 0.8333, 0.1121], ["Ga", 0.5, 0.0, 0.1121], ["Ga", 0.6667, 0.3333, 0.1121], ["Ga", 0.8333, 0.6667, 0.1121], ["Ga", 0.8333, 0.1667, 0.1121], ["N", 0.1667, 0.6667, 0.126], ["N", 0.3333, 1.0, 0.126], ["N", 0.1667, 0.1667, 0.126], ["N", 0.3333, 0.5, 0.126], ["N", 0.5, 0.8333, 0.126], ["N", 0.5, 0.3333, 0.126], ["N", 0.6667, 0.6667, 0.126], ["N", 0.8333, 1.0, 0.126], ["N", 0.6667, 0.1667, 0.126], ["N", 0.8333, 0.5, 0.126], ["N", 0.0, 0.8333, 0.126], ["N", 1.0, 0.3333, 0.126], ["Ga", 0.1667, 0.6667, 0.1682], ["Ga", 0.3333, 1.0, 0.1682], ["Ga", 0.1667, 0.1667, 0.1682], ["Ga", 0.3333, 0.5, 0.1682], ["Ga", 0.5, 0.8333, 0.1682], ["Ga", 0.5, 0.3333, 0.1682], ["Ga", 0.6667, 0.6667, 0.1682], ["Ga", 0.8333, 1.0, 0.1682], ["Ga", 0.6667, 0.1667, 0.1682], ["Ga", 0.8333, 0.5, 0.1682], ["Ga", 0.0, 0.8333, 0.1682], ["Ga", 1.0, 0.3333, 0.1682], ["N", 0.0, 0.5, 0.182], ["N", 0.1667, 0.8333, 0.182], ["N", 0.0, 0.0, 0.182], ["N", 0.1667, 0.3333, 0.182], ["N", 0.3333, 0.6667, 0.182], ["N", 0.3333, 0.1667, 0.182], ["N", 0.5, 0.5, 0.182], ["N", 0.6667, 0.8333, 0.182], ["N", 0.5, 0.0, 0.182], ["N", 0.6667, 0.3333, 0.182], ["N", 0.8333, 0.6667, 0.182], ["N", 0.8333, 0.1667, 0.182], ["Ga", 0.0, 0.5, 0.2243], ["Ga", 0.1667, 0.8333, 0.2243], ["Ga", 0.0, 0.0, 0.2243], ["Ga", 0.1667, 0.3333, 0.2243], ["Ga", 0.3333, 0.6667, 0.2243], ["Ga", 0.3333, 0.1667, 0.2243], ["Ga", 0.5, 0.5, 0.2243], ["Ga", 0.6667, 0.8333, 0.2243], ["Ga", 0.5, 0.0, 0.2243], ["Ga", 0.6667, 0.3333, 0.2243], ["Ga", 0.8333, 0.6667, 0.2243], ["Ga", 0.8333, 0.1667, 0.2243], ["N", 0.1667, 0.6667, 0.2381], ["N", 0.3333, 1.0, 0.2381], ["N", 0.1667, 0.1667, 0.2381], ["N", 0.3333, 0.5, 0.2381], ["N", 0.5, 0.8333, 0.2381], ["N", 0.5, 0.3333, 0.2381], ["N", 0.6667, 0.6667, 0.2381], ["N", 0.8333, 1.0, 0.2381], ["N", 0.6667, 0.1667, 0.2381], ["N", 0.8333, 0.5, 0.2381], ["N", 0.0, 0.8333, 0.2381], ["N", 1.0, 0.3333, 0.2381], ["H", 0.3333, 1.0, 0.2601], ["H", 0.1667, 0.1667, 0.2601], ["H", 0.3333, 0.5, 0.2601], ["H", 0.5, 0.8333, 0.2601], ["H", 0.6667, 0.6667, 0.2601], ["H", 0.6667, 0.1667, 0.2601], ["H", 0.8333, 0.5, 0.2601], ["H", 0.0, 0.8333, 0.2601], ["H", 1.0, 0.3333, 0.2601], ["Sc", 0.9745, 0.5824, 0.871], ["Sc", 0.6422, 0.9725, 0.9269], ["O", 0.3365, 0.9945, 0.6906], ["O", 0.3976, 0.8458, 0.7555], ["Al", 0.161, 0.8705, 0.8826], ["Sc", 0.4161, 0.8096, 0.8706], ["O", 0.8614, 0.4393, 0.7511], ["O", 0.2435, 0.337, 0.7962], ["O", 0.6515, 0.3172, 0.9594], ["O", 0.5058, 0.17, 0.7421], ["O", 0.3773, 0.34, 0.7481], ["Sc", 0.9622, 0.1814, 0.8816], ["O", 0.1871, 0.6498, 0.6949], ["Al", 0.5008, 0.2149, 0.8201], ["Al", 0.0155, 0.8434, 0.8249], ["O", 0.863, 0.5125, 0.9065], ["O", 0.6702, 0.3379, 0.646], ["O", 0.8399, 0.0121, 0.9112], ["Sc", 0.931, 0.293, 0.7399], ["O", 0.8315, 0.4953, 0.6899], ["Sc", 0.1565, 0.9853, 0.6747], ["O", 0.6683, 0.5389, 0.749], ["O", 0.9851, 0.8031, 0.6903], ["O", 0.4806, 0.4985, 0.9594], ["O", 0.9822, 0.1392, 0.7454], ["Sc", 0.1833, 0.4808, 0.6717], ["O", 0.9648, 0.311, 0.9113], ["Sc", 0.1739, 0.0552, 0.9237], ["Al", 0.3578, 0.344, 0.6635], ["Al", 0.4239, 0.4188, 0.7837], ["Al", 0.1578, 0.4183, 0.7799], ["O", 0.9859, 0.9949, 0.6478], ["O", 0.1196, 0.7918, 0.8026], ["O", 0.5956, 0.9649, 0.8772], ["O", 0.8127, 0.9891, 0.6923], ["O", 0.818, 0.1731, 0.9599], ["O", 0.2025, 0.0699, 0.7509], ["Sc", 0.3466, 0.8239, 0.6708], ["Sc", 0.0476, 0.8863, 0.767], ["Al", 0.6414, 0.1402, 0.8747], ["O", 0.03, 0.7083, 0.7504], ["O", 0.6823, 0.2537, 0.8081], ["O", 0.7277, 0.1287, 0.7456], ["Sc", 0.5276, 0.0085, 0.7291], ["Sc", 0.8775, 0.3011, 0.8235], ["Al", 0.1729, 0.1943, 0.8246], ["O", 0.8664, 0.8255, 0.7442], ["O", 0.3485, 0.2436, 0.8376], ["O", 0.4309, 0.8022, 0.9169], ["O", 0.3196, 0.9868, 0.9156], ["Sc", 0.8311, 0.3207, 0.6709], ["O", 0.3182, 0.4279, 0.6931], ["O", 0.836, 0.1487, 0.6473], ["O", 0.4325, 0.7916, 0.824], ["Sc", 0.8028, 0.9729, 0.7392], ["Sc", 0.7151, 0.7026, 0.7768], ["O", 0.3149, 0.6526, 0.646], ["O", 0.3888, 0.0684, 0.7971], ["Sc", 0.4978, 0.1671, 0.6726], ["O", 0.4872, 0.9938, 0.9581], ["O", 0.8593, 0.7014, 0.9591], ["O", 0.0235, 0.8575, 0.9153], ["O", 0.4173, 0.2705, 0.9063], ["Sc", 0.0187, 0.588, 0.7855], ["Sc", 0.858, 0.8621, 0.9369], ["O", 0.4365, 0.626, 0.7409], ["Sc", 0.848, 0.6222, 0.7265], ["Sc", 0.3353, 0.3572, 0.9372], ["Sc", 0.6748, 0.2988, 0.7659], ["Al", 0.3747, 0.164, 0.7643], ["O", 0.1395, 0.2112, 0.9119], ["O", 0.1961, 0.334, 0.6449], ["O", 0.8764, 0.7541, 0.8008], ["O", 0.6696, 0.8575, 0.7714], ["O", 0.5194, 0.1788, 0.8578], ["O", 0.9618, 0.5053, 0.8293], ["Sc", 0.3184, 0.8789, 0.8135], ["Sc", 0.4718, 0.7437, 0.7838], ["O", 0.9793, 0.3422, 0.7854], ["Sc", 0.5001, 0.5068, 0.7194], ["O", 0.1657, 0.8259, 0.6465], ["O", 0.1214, 0.1358, 0.6914], ["O", 0.5065, 0.3476, 0.6875], ["O", 0.0516, 0.2295, 0.8423], ["Al", 0.9699, 0.1313, 0.6731], ["O", 0.3298, 0.1725, 0.6473], ["O", 0.9711, 0.5002, 0.9597], ["O", 0.6806, 0.6273, 0.693], ["O", 0.0057, 0.7729, 0.8587], ["O", 0.0104, 0.0231, 0.9592], ["O", 0.3237, 0.1788, 0.9586], ["O", 0.1363, 0.7046, 0.8976], ["O", 0.5106, 0.4788, 0.644], ["Sc", 0.0013, 0.2039, 0.9422], ["O", 0.6747, 0.8525, 0.6469], ["O", 0.6476, 0.1713, 0.9123], ["O", 0.5168, 0.5904, 0.7953], ["O", 0.1954, 0.0459, 0.8775], ["O", 0.5173, 0.8781, 0.6955], ["O", 0.9866, 0.2972, 0.6914], ["Al", 0.3662, 0.1851, 0.8723], ["O", 0.8189, 0.6449, 0.6453], ["Sc", 0.492, 0.1777, 0.9354], ["Sc", 0.0039, 0.6541, 0.6687], ["Al", 0.3369, 0.8641, 0.9367], ["Sc", 0.8242, 0.346, 0.9332], ["O", 0.6623, 0.1498, 0.6882], ["Al", 0.6634, 0.4896, 0.6666], ["Sc", 0.8071, 0.8082, 0.6717], ["O", 0.2143, 0.6002, 0.7814], ["O", 0.1893, 0.7943, 0.9598], ["O", 0.1754, 0.3459, 0.9623], ["O", 0.2955, 0.8825, 0.8564], ["O", 0.6851, 0.8565, 0.9569], ["O", 0.0026, 0.4845, 0.6464], ["Al", 0.6605, 0.9894, 0.6695], ["Sc", 0.1791, 0.2345, 0.7294], ["O", 0.5113, 0.9938, 0.6457], ["Sc", 0.2748, 0.6508, 0.736], ["Sc", 0.0001, 0.6684, 0.9349], ["O", 0.0888, 0.0173, 0.8125], ["O", 0.1533, 0.4131, 0.7414], ["O", 0.812, 0.2202, 0.8619], ["O", 0.5055, 0.3194, 0.7895]]}, "structure_after_r2scan": {"lattice_angstrom": [[9.567, 5.524, 0.0], [-9.567, 5.524, 0.0], [0.0, 0.0, 46.322]], "sites_fractional": [["Ga", 0.0024, 0.4979, 0.6057], ["Ga", 0.1683, 0.833, 0.6059], ["Ga", 0.9986, 0.9999, 0.6071], ["Ga", 0.1718, 0.333, 0.6056], ["Ga", 0.3336, 0.6648, 0.6066], ["Ga", 0.3338, 0.1676, 0.6064], ["Ga", 0.5033, 0.5014, 0.6052], ["Ga", 0.6658, 0.835, 0.607], ["Ga", 0.5031, 0.9998, 0.6059], ["Ga", 0.6678, 0.3343, 0.6059], ["Ga", 0.8322, 0.6645, 0.6052], ["Ga", 0.8353, 0.1633, 0.6067], ["N", 0.1669, 0.6661, 0.592], ["N", 0.3354, 0.0011, 0.5929], ["N", 0.1664, 0.1637, 0.5922], ["N", 0.3363, 0.501, 0.5917], ["N", 0.4994, 0.832, 0.5922], ["N", 0.5009, 0.3317, 0.5917], ["N", 0.6684, 0.6698, 0.5921], ["N", 0.8339, 0.999, 0.592], ["N", 0.6704, 0.1679, 0.5927], ["N", 0.8356, 0.4992, 0.592], ["N", 0.0006, 0.8336, 0.5929], ["N", 0.0022, 0.3309, 0.5927], ["Ga", 0.1669, 0.6667, 0.5499], ["Ga", 0.3338, 0.0005, 0.5502], ["Ga", 0.1665, 0.166, 0.55], ["Ga", 0.3338, 0.5005, 0.5498], ["Ga", 0.5, 0.8329, 0.5501], ["Ga", 0.5, 0.3329, 0.5497], ["Ga", 0.6668, 0.6676, 0.5499], ["Ga", 0.8334, 0.9998, 0.55], ["Ga", 0.6674, 0.167, 0.5502], ["Ga", 0.8337, 0.4999, 0.5498], ["Ga", 0.0001, 0.8338, 0.5502], ["Ga", 0.0001, 0.3327, 0.5501], ["N", 0.0, 0.5, 0.5358], ["N", 0.1667, 0.8333, 0.5358], ["N", 0.0, 0.0, 0.5358], ["N", 0.1667, 0.3333, 0.5358], ["N", 0.3333, 0.6667, 0.5358], ["N", 0.3333, 0.1667, 0.5358], ["N", 0.5, 0.5, 0.5358], ["N", 0.6667, 0.8333, 0.5358], ["N", 0.5, 0.0, 0.5358], ["N", 0.6667, 0.3333, 0.5358], ["N", 0.8333, 0.6667, 0.5358], ["N", 0.8333, 0.1667, 0.5358], ["Ga", 0.0, 0.5, 0.4936], ["Ga", 0.1667, 0.8333, 0.4936], ["Ga", 0.0, 0.0, 0.4936], ["Ga", 0.1667, 0.3333, 0.4936], ["Ga", 0.3333, 0.6667, 0.4936], ["Ga", 0.3333, 0.1667, 0.4936], ["Ga", 0.5, 0.5, 0.4936], ["Ga", 0.6667, 0.8333, 0.4936], ["Ga", 0.5, 0.0, 0.4936], ["Ga", 0.6667, 0.3333, 0.4936], ["Ga", 0.8333, 0.6667, 0.4936], ["Ga", 0.8333, 0.1667, 0.4936], ["N", 0.1667, 0.6667, 0.4797], ["N", 0.3333, 1.0, 0.4797], ["N", 0.1667, 0.1667, 0.4797], ["N", 0.3333, 0.5, 0.4797], ["N", 0.5, 0.8333, 0.4797], ["N", 0.5, 0.3333, 0.4797], ["N", 0.6667, 0.6667, 0.4797], ["N", 0.8333, 1.0, 0.4797], ["N", 0.6667, 0.1667, 0.4797], ["N", 0.8333, 0.5, 0.4797], ["N", 0.0, 0.8333, 0.4797], ["N", 1.0, 0.3333, 0.4797], ["Ga", 0.1667, 0.6667, 0.4375], ["Ga", 0.3333, 1.0, 0.4375], ["Ga", 0.1667, 0.1667, 0.4375], ["Ga", 0.3333, 0.5, 0.4375], ["Ga", 0.5, 0.8333, 0.4375], ["Ga", 0.5, 0.3333, 0.4375], ["Ga", 0.6667, 0.6667, 0.4375], ["Ga", 0.8333, 1.0, 0.4375], ["Ga", 0.6667, 0.1667, 0.4375], ["Ga", 0.8333, 0.5, 0.4375], ["Ga", 0.0, 0.8333, 0.4375], ["Ga", 1.0, 0.3333, 0.4375], ["N", 0.0, 0.5, 0.4237], ["N", 0.1667, 0.8333, 0.4237], ["N", 0.0, 0.0, 0.4237], ["N", 0.1667, 0.3333, 0.4237], ["N", 0.3333, 0.6667, 0.4237], ["N", 0.3333, 0.1667, 0.4237], ["N", 0.5, 0.5, 0.4237], ["N", 0.6667, 0.8333, 0.4237], ["N", 0.5, 0.0, 0.4237], ["N", 0.6667, 0.3333, 0.4237], ["N", 0.8333, 0.6667, 0.4237], ["N", 0.8333, 0.1667, 0.4237], ["Ga", 0.0, 0.5, 0.3814], ["Ga", 0.1667, 0.8333, 0.3814], ["Ga", 0.0, 0.0, 0.3814], ["Ga", 0.1667, 0.3333, 0.3814], ["Ga", 0.3333, 0.6667, 0.3814], ["Ga", 0.3333, 0.1667, 0.3814], ["Ga", 0.5, 0.5, 0.3814], ["Ga", 0.6667, 0.8333, 0.3814], ["Ga", 0.5, 0.0, 0.3814], ["Ga", 0.6667, 0.3333, 0.3814], ["Ga", 0.8333, 0.6667, 0.3814], ["Ga", 0.8333, 0.1667, 0.3814], ["N", 0.1667, 0.6667, 0.3676], ["N", 0.3333, 1.0, 0.3676], ["N", 0.1667, 0.1667, 0.3676], ["N", 0.3333, 0.5, 0.3676], ["N", 0.5, 0.8333, 0.3676], ["N", 0.5, 0.3333, 0.3676], ["N", 0.6667, 0.6667, 0.3676], ["N", 0.8333, 1.0, 0.3676], ["N", 0.6667, 0.1667, 0.3676], ["N", 0.8333, 0.5, 0.3676], ["N", 0.0, 0.8333, 0.3676], ["N", 1.0, 0.3333, 0.3676], ["H", 0.3333, 1.0, 0.3456], ["H", 0.1667, 0.1667, 0.3456], ["H", 0.3333, 0.5, 0.3456], ["H", 0.5, 0.8333, 0.3456], ["H", 0.6667, 0.6667, 0.3456], ["H", 0.6667, 0.1667, 0.3456], ["H", 0.8333, 0.5, 0.3456], ["H", 0.0, 0.8333, 0.3456], ["H", 1.0, 0.3333, 0.3456], ["Ga", 0.9936, 0.4975, 0.9988], ["Ga", 0.1699, 0.831, 0.9986], ["Ga", 0.0023, 0.0032, 0.9999], ["Ga", 0.1664, 0.3367, 0.0016], ["Ga", 0.3318, 0.6658, 0.0069], ["Ga", 0.3303, 0.17, 0.9991], ["Ga", 0.5011, 0.5025, 0.9979], ["Ga", 0.6685, 0.8353, 0.9968], ["Ga", 0.4991, 0.0031, 0.9984], ["Ga", 0.6635, 0.3345, 0.9989], ["Ga", 0.8339, 0.6689, 0.9984], ["Ga", 0.827, 0.1662, 0.9995], ["N", 0.1629, 0.663, 0.0142], ["N", 0.3322, 0.0015, 0.0125], ["N", 0.1663, 0.1688, 0.0144], ["N", 0.3349, 0.5016, 0.0148], ["N", 0.5007, 0.8356, 0.0123], ["N", 0.4975, 0.3347, 0.0133], ["N", 0.6671, 0.6699, 0.0124], ["N", 0.8327, 0.0008, 0.0132], ["N", 0.6622, 0.1663, 0.0138], ["N", 0.8295, 0.5013, 0.0135], ["N", 0.0049, 0.8357, 0.0128], ["N", 0.9962, 0.3334, 0.0137], ["Ga", 0.164, 0.6659, 0.0566], ["Ga", 0.3332, 0.0006, 0.0552], ["Ga", 0.1667, 0.1663, 0.0561], ["Ga", 0.3341, 0.4986, 0.0569], ["Ga", 0.5027, 0.8359, 0.056], ["Ga", 0.4999, 0.3335, 0.0553], ["Ga", 0.6669, 0.6672, 0.0549], ["Ga", 0.8334, 0.0003, 0.0553], ["Ga", 0.6663, 0.1672, 0.0556], ["Ga", 0.8321, 0.5002, 0.0554], ["Ga", 0.0005, 0.8336, 0.0552], ["Ga", 0.9989, 0.3333, 0.0557], ["N", 0.0, 0.5, 0.0699], ["N", 0.1667, 0.8333, 0.0699], ["N", 0.0, 0.0, 0.0699], ["N", 0.1667, 0.3333, 0.0699], ["N", 0.3333, 0.6667, 0.0699], ["N", 0.3333, 0.1667, 0.0699], ["N", 0.5, 0.5, 0.0699], ["N", 0.6667, 0.8333, 0.0699], ["N", 0.5, 0.0, 0.0699], ["N", 0.6667, 0.3333, 0.0699], ["N", 0.8333, 0.6667, 0.0699], ["N", 0.8333, 0.1667, 0.0699], ["Ga", 0.0, 0.5, 0.1121], ["Ga", 0.1667, 0.8333, 0.1121], ["Ga", 0.0, 0.0, 0.1121], ["Ga", 0.1667, 0.3333, 0.1121], ["Ga", 0.3333, 0.6667, 0.1121], ["Ga", 0.3333, 0.1667, 0.1121], ["Ga", 0.5, 0.5, 0.1121], ["Ga", 0.6667, 0.8333, 0.1121], ["Ga", 0.5, 0.0, 0.1121], ["Ga", 0.6667, 0.3333, 0.1121], ["Ga", 0.8333, 0.6667, 0.1121], ["Ga", 0.8333, 0.1667, 0.1121], ["N", 0.1667, 0.6667, 0.126], ["N", 0.3333, 1.0, 0.126], ["N", 0.1667, 0.1667, 0.126], ["N", 0.3333, 0.5, 0.126], ["N", 0.5, 0.8333, 0.126], ["N", 0.5, 0.3333, 0.126], ["N", 0.6667, 0.6667, 0.126], ["N", 0.8333, 1.0, 0.126], ["N", 0.6667, 0.1667, 0.126], ["N", 0.8333, 0.5, 0.126], ["N", 0.0, 0.8333, 0.126], ["N", 1.0, 0.3333, 0.126], ["Ga", 0.1667, 0.6667, 0.1682], ["Ga", 0.3333, 1.0, 0.1682], ["Ga", 0.1667, 0.1667, 0.1682], ["Ga", 0.3333, 0.5, 0.1682], ["Ga", 0.5, 0.8333, 0.1682], ["Ga", 0.5, 0.3333, 0.1682], ["Ga", 0.6667, 0.6667, 0.1682], ["Ga", 0.8333, 1.0, 0.1682], ["Ga", 0.6667, 0.1667, 0.1682], ["Ga", 0.8333, 0.5, 0.1682], ["Ga", 0.0, 0.8333, 0.1682], ["Ga", 1.0, 0.3333, 0.1682], ["N", 0.0, 0.5, 0.182], ["N", 0.1667, 0.8333, 0.182], ["N", 0.0, 0.0, 0.182], ["N", 0.1667, 0.3333, 0.182], ["N", 0.3333, 0.6667, 0.182], ["N", 0.3333, 0.1667, 0.182], ["N", 0.5, 0.5, 0.182], ["N", 0.6667, 0.8333, 0.182], ["N", 0.5, 0.0, 0.182], ["N", 0.6667, 0.3333, 0.182], ["N", 0.8333, 0.6667, 0.182], ["N", 0.8333, 0.1667, 0.182], ["Ga", 0.0, 0.5, 0.2243], ["Ga", 0.1667, 0.8333, 0.2243], ["Ga", 0.0, 0.0, 0.2243], ["Ga", 0.1667, 0.3333, 0.2243], ["Ga", 0.3333, 0.6667, 0.2243], ["Ga", 0.3333, 0.1667, 0.2243], ["Ga", 0.5, 0.5, 0.2243], ["Ga", 0.6667, 0.8333, 0.2243], ["Ga", 0.5, 0.0, 0.2243], ["Ga", 0.6667, 0.3333, 0.2243], ["Ga", 0.8333, 0.6667, 0.2243], ["Ga", 0.8333, 0.1667, 0.2243], ["N", 0.1667, 0.6667, 0.2381], ["N", 0.3333, 1.0, 0.2381], ["N", 0.1667, 0.1667, 0.2381], ["N", 0.3333, 0.5, 0.2381], ["N", 0.5, 0.8333, 0.2381], ["N", 0.5, 0.3333, 0.2381], ["N", 0.6667, 0.6667, 0.2381], ["N", 0.8333, 1.0, 0.2381], ["N", 0.6667, 0.1667, 0.2381], ["N", 0.8333, 0.5, 0.2381], ["N", 0.0, 0.8333, 0.2381], ["N", 1.0, 0.3333, 0.2381], ["H", 0.3333, 1.0, 0.2601], ["H", 0.1667, 0.1667, 0.2601], ["H", 0.3333, 0.5, 0.2601], ["H", 0.5, 0.8333, 0.2601], ["H", 0.6667, 0.6667, 0.2601], ["H", 0.6667, 0.1667, 0.2601], ["H", 0.8333, 0.5, 0.2601], ["H", 0.0, 0.8333, 0.2601], ["H", 1.0, 0.3333, 0.2601], ["Sc", 0.9804, 0.588, 0.8715], ["Sc", 0.646, 0.9774, 0.9271], ["O", 0.3395, 0.0008, 0.6908], ["O", 0.3985, 0.8583, 0.7585], ["Al", 0.1761, 0.8748, 0.882], ["Sc", 0.431, 0.8137, 0.8696], ["O", 0.8692, 0.4483, 0.7545], ["O", 0.2372, 0.3418, 0.7965], ["O", 0.6504, 0.3165, 0.9596], ["O", 0.5229, 0.1823, 0.7438], ["O", 0.3795, 0.3734, 0.7454], ["Sc", 0.9605, 0.1825, 0.881], ["O", 0.1856, 0.6571, 0.695], ["Al", 0.4986, 0.226, 0.8205], ["Al", 0.0242, 0.8472, 0.8245], ["O", 0.866, 0.5171, 0.9064], ["O", 0.673, 0.3438, 0.6465], ["O", 0.8417, 0.0151, 0.9119], ["Sc", 0.9228, 0.2881, 0.7434], ["O", 0.8355, 0.5031, 0.6904], ["Sc", 0.1607, 0.9922, 0.6747], ["O", 0.6809, 0.5423, 0.7497], ["O", 0.9875, 0.8076, 0.6907], ["O", 0.4769, 0.4955, 0.9595], ["O", 0.9917, 0.1432, 0.7454], ["Sc", 0.1828, 0.4866, 0.6717], ["O", 0.9633, 0.312, 0.9113], ["Sc", 0.1715, 0.0524, 0.923], ["Al", 0.3595, 0.3491, 0.6636], ["Al", 0.4096, 0.4202, 0.782], ["Al", 0.1462, 0.421, 0.7817], ["O", 0.9905, 0.0005, 0.6477], ["O", 0.1345, 0.8108, 0.8014], ["O", 0.6077, 0.9729, 0.8767], ["O", 0.8197, 0.993, 0.6918], ["O", 0.8164, 0.1727, 0.9598], ["O", 0.2193, 0.0814, 0.7516], ["Sc", 0.3514, 0.8308, 0.6712], ["Sc", 0.0651, 0.8994, 0.7664], ["Al", 0.6447, 0.1454, 0.8745], ["O", 0.051, 0.7207, 0.7488], ["O", 0.6797, 0.2989, 0.8071], ["O", 0.7351, 0.1071, 0.7428], ["Sc", 0.5387, 0.0162, 0.7293], ["Sc", 0.857, 0.3141, 0.8218], ["Al", 0.1754, 0.1957, 0.8243], ["O", 0.878, 0.8256, 0.7455], ["O", 0.3514, 0.2469, 0.8376], ["O", 0.4377, 0.8088, 0.9161], ["O", 0.3186, 0.9845, 0.915], ["Sc", 0.8344, 0.3261, 0.6715], ["O", 0.3189, 0.4368, 0.6924], ["O", 0.8354, 0.1516, 0.6476], ["O", 0.447, 0.7914, 0.8235], ["Sc", 0.8141, 0.9753, 0.7384], ["Sc", 0.726, 0.7036, 0.7779], ["O", 0.3158, 0.659, 0.6461], ["O", 0.4026, 0.0683, 0.7995], ["Sc", 0.5009, 0.1748, 0.6729], ["O", 0.487, 0.9951, 0.9579], ["O", 0.8588, 0.7022, 0.9595], ["O", 0.0204, 0.8572, 0.9157], ["O", 0.4179, 0.2715, 0.9063], ["Sc", 0.0125, 0.6063, 0.7874], ["Sc", 0.8564, 0.8614, 0.9369], ["O", 0.4241, 0.6432, 0.7399], ["Sc", 0.8653, 0.6426, 0.7256], ["Sc", 0.3316, 0.3534, 0.9372], ["Sc", 0.668, 0.3583, 0.7644], ["Al", 0.3831, 0.1456, 0.7668], ["O", 0.1385, 0.2095, 0.9121], ["O", 0.1974, 0.3383, 0.6451], ["O", 0.8849, 0.7314, 0.8015], ["O", 0.682, 0.8567, 0.7715], ["O", 0.5228, 0.184, 0.8577], ["O", 0.965, 0.517, 0.8294], ["Sc", 0.3303, 0.8737, 0.8122], ["Sc", 0.4835, 0.7495, 0.7814], ["O", 0.9681, 0.3194, 0.7877], ["Sc", 0.4941, 0.5298, 0.7182], ["O", 0.1676, 0.8323, 0.6465], ["O", 0.1278, 0.1436, 0.6914], ["O", 0.5079, 0.3548, 0.6877], ["O", 0.0686, 0.2292, 0.8459], ["Al", 0.9754, 0.1379, 0.6731], ["O", 0.3324, 0.1777, 0.6474], ["O", 0.9707, 0.5019, 0.9599], ["O", 0.6847, 0.6373, 0.6935], ["O", 0.0186, 0.7797, 0.8585], ["O", 0.0084, 0.0221, 0.9595], ["O", 0.3224, 0.1758, 0.9586], ["O", 0.1403, 0.7082, 0.8984], ["O", 0.5127, 0.4848, 0.6443], ["Sc", 0.9985, 0.2009, 0.9417], ["O", 0.676, 0.8572, 0.6467], ["O", 0.649, 0.1742, 0.9121], ["O", 0.5212, 0.5904, 0.7924], ["O", 0.2008, 0.0461, 0.877], ["O", 0.5239, 0.8865, 0.6952], ["O", 0.9913, 0.3019, 0.6908], ["Al", 0.3691, 0.188, 0.8723], ["O", 0.8203, 0.6498, 0.6455], ["Sc", 0.492, 0.1781, 0.9352], ["Sc", 0.0087, 0.6599, 0.6685], ["Al", 0.3386, 0.8637, 0.9361], ["Sc", 0.8254, 0.3491, 0.9331], ["O", 0.6649, 0.157, 0.6887], ["Al", 0.6655, 0.496, 0.6673], ["Sc", 0.8099, 0.8144, 0.6706], ["O", 0.1996, 0.6021, 0.7838], ["O", 0.1926, 0.7954, 0.9599], ["O", 0.1724, 0.3419, 0.9625], ["O", 0.3051, 0.879, 0.8558], ["O", 0.6848, 0.8579, 0.9572], ["O", 0.0038, 0.489, 0.6464], ["Al", 0.6652, 0.9968, 0.6692], ["Sc", 0.1853, 0.252, 0.729], ["O", 0.5143, 0.0003, 0.6459], ["Sc", 0.2535, 0.6606, 0.7386], ["Sc", 0.0019, 0.672, 0.935], ["O", 0.085, 0.018, 0.811], ["O", 0.1437, 0.4209, 0.7429], ["O", 0.8129, 0.2287, 0.8602], ["O", 0.4765, 0.3098, 0.7878]]}, "definitions": "The barrier for holes is the channel's valence edge less the insulator's, and that for electrons is the insulator's conduction edge less the channel's. By our own rule, the glass's valence edge passes over one filled level for every 20 anions, which in oxides usually puts it 0.2 to 0.7 eV under the highest, and with nitrogen can put it further. Its conduction edge passes over up to as many empty levels that are spread over fewer than ten atoms.", "run_times": ["r²SCAN and HSE06 on the channel's crystal (4 atoms): 11 s on 16 vCPUs (Intel Xeon).", "melt, quench and vibrations of the glass with PET-MAD, 6 runs (110 atoms): 3,512 to 3,776 s each on 4 vCPUs (AMD EPYC).", "r²SCAN relaxation of the glass in the DFT code, 6 runs (110 atoms): 151 to 468 s each on 16 vCPUs (AMD EPYC).", "levels of the glass in the DFT code, once with HSE06 and twice with dielectric-dependent PBE0, 6 runs (110 atoms): 297 to 659 s each on 16 vCPUs (AMD EPYC, Intel Xeon).", "melt and quench of the insulator on the channel with PET-MAD, 10 runs (292 atoms): 882 to 1,529 s each on 16 vCPUs (AMD EPYC, Intel Xeon).", "r²SCAN relaxation of the stack in the DFT code, 10 runs (382 atoms): 391 to 1,156 s each on 16 vCPUs (Intel Xeon)."]}